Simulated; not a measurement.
{"formula": "CdIn2Po4", "space_group": "I-4", "property": "refractive index and optical absorption", "method": {"name": "r²SCAN+rVV10 by independent particles, moved to HSE06's gap, without excitons, local fields, phonons or spin–orbit coupling", "program": "dft", "known_error": "In our test on PbTe, whose gap spin–orbit coupling nearly closes, this method falsely made it a solar cell of 28% efficiency."}, "notes": ["If p, d or f levels of Po form a band edge, spin–orbit coupling mixes them, which can shrink the spread between polarisations.", "The onsets share the error of HSE06's gap. We have no test against measurement on compounds of Po or At, and in our tests on 56 of Tl, Pb or Bi, HSE06 without spin–orbit coupling missed the measured gap by 0.5 eV on average, and was usually too wide.", "The remaining notes are on the crystal's structure and ground state.", "Nearly all the compounds of Po from which the hull is built are copies of like elements' compounds, so a missing competing phase is likelier than usual.", "Without spin–orbit coupling, the gap in r²SCAN+rVV10 of a compound of Pb, Bi or Po can be far wider than the real one, as it is in PbTe and Bi₂Te₃.", "With spin–orbit coupling a gap in r²SCAN+rVV10 is usually too narrow, so it needn't be nearer the real one than the gap without."], "caution": "Some of these results are doubtful; see the notes after them.", "structure": {"cell": {"a": 6.429, "c": 12.808}, "sites": [["Cd", "2a", 0, 0, 0], ["In", "2b", 0, 0, 0.5], ["In", "2c", 0, 0.5, 0.25], ["Po", "8g", 0.2181, 0.279, 0.6399]], "relaxed_in": "r²SCAN+rVV10", "starting_structure": "a guess, made by putting other elements into another crystal's structure, with its cell estimated from like compounds, by learned potentials and a fit to DFT's volumes"}, "values": {"refractive_index_at_long_wavelengths": 3.45, "electronic_permittivity": 11.9, "refractive_index_at_589_nm": 4.6, "refractive_index_at_589_nm_by_polarisation": {"across c": 4.63, "along c": 4.56}, "birefringence_at_long_wavelengths": 0.114, "birefringence_at_589_nm": 0.072, "abbe_number": null, "onset_of_direct_absorption_at_1_per_μm_eV": 0.64, "onset_above_band_gap_eV": 0.09, "onset_of_direct_absorption_at_10_per_μm_eV": 1.87, "direct_absorption_at_589_nm_per_μm": 27, "efficiency_of_an_ideal_solar_cell_0.5_μm_thick_by_direct_absorption_percent": 15.7}, "ground_state": {"method": "r²SCAN+rVV10", "program": "dft", "energy_above_hull_meV_per_atom": 0, "magnetic_order": "none"}, "notes_on_the_results": {"notes": ["Spin–orbit coupling takes much of HSE06's gap, so this spectrum, which lacks it, may be far from the real one.", "Every transition is moved up by 0.20 eV, which makes the least direct gap 0.55 eV, as in HSE06. That is also its band gap.", "The transition across r²SCAN+rVV10's least direct gap, at Γ, is allowed: its Kane energy 2|p|²/m is 8.38 eV, as a mean over polarisations (13 across c and 0.00 along c). That is summed over the 2 transitions within about 0.03 eV of the lowest.", "Some polarisation reaches 1 per μm at 0.59 eV, and at 0.88 eV all of them do, a spread of 0.28 eV. By axis, it is first reached at 0.59 eV across c and 0.88 eV along c.", "Up to 8 eV, the mean ε₂, smoothed by 0.1 eV, has peaks of 14 at 2.3 eV and 13 at 4.1 eV.", "Light of 589 nm lies above the direct gap, so the index there is the real part of a complex one, which we haven't tested and which can change fast with the wavelength. The mean index doesn't rise from 656 nm to 486, where it is 4.17 and 3.29, so it has no Abbe number.", "Sunlight (AM1.5G) offers 64.9 mA/cm² above the band gap of 0.55 eV, of which a film 500 nm thick on a mirror, with no reflection at its front, absorbs 59.9. With only the radiative loss of a perfect absorber with that gap, a film's efficiency would be 15.7%.", "Spin–orbit coupling, which is left out, leaves little or no band gap, and may move the onsets too. A solar cell's efficiency could be far from this one."]}, "run_times": {"this_property": ["HSE06 single point (7 atoms, 75 k-points): 49 s on 16 vCPUs (Intel Xeon).", "r²SCAN+rVV10 single point with independent-particle optics, 2 runs (7 atoms, 128 k-points): 68 s (1 k-point for the optics, 11 empty bands) and 15 min (45 empty bands, k·p interpolation between the k-points) on 4 vCPUs (Intel Xeon).", "Together these used 78 vCPU-minutes."]}}